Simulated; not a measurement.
{"formula": "ZnSiAs2", "space_group": "I-42d", "property": "point defect", "of": {"defect": "interstitial As"}, "method": {"name": "r²SCAN supercell at one k-point, searched from several starting structures in PBEsol, corrected for its size, and set against HSE06's band edges", "program": "VASP 6.6.1, with our DFT code for the band edges and the permittivity, and pydefect 0.10.1 for the correction", "known_error": "This sort of defect wasn't checked systematically, but donors' levels deeper than 0.1 eV were 0.4 eV from measured ones on average, and anion vacancies' 0.6 eV; formation energies were 0.5 eV off for Schottky and Frenkel pairs, nearly all in halides, and a like calculation of neutral oxygen vacancies was 0.8 eV off."}, "notes": ["The remaining notes are on the crystal's structure and ground state.", "The gap in r²SCAN is typically 20 to 30% too narrow, by our tests."], "caution": "Some of these results are doubtful; see the notes after them.", "structure": {"cell": {"a": 5.606, "c": 10.926}, "sites": [["Zn", "4a", 0, 0, 0], ["Si", "4b", 0, 0, 0.5], ["As", "8d", 0.2628, 0.25, 0.125]], "relaxed_in": "r²SCAN", "starting_structure": "a calculated one from the Materials Project"}, "values": {"host_band_gap_eV": 1.77, "stable_charges": [1, 0, -1], "transition_levels": [{"charges": "+1/0", "above_valence_band_eV": 0.77, "below_conduction_band_eV": 1.0}, {"charges": "0/-1", "above_valence_band_eV": 1.06, "below_conduction_band_eV": 0.71}], "formation_energy_with_fermi_level_at_valence_band_top_eV": {"+3": 3.17, "+2": 2.87, "+1": 2.72, "0": 3.49, "-1": 4.55, "-2": 7.02, "-3": 8.97}, "formation_energy_with_fermi_level_in_mid_gap_eV": 3.49, "growth_for_these_energies": {"favours_the_defect": "most", "chemical_potentials_from_elements_at_0_K_eV": {"As": 0.0}, "in_equilibrium_with": ["elemental As"]}, "opposite_growth": {"chemical_potentials_from_elements_at_0_K_eV": {"As": -0.56}, "in_equilibrium_with": ["elemental Si", "elemental Zn"], "adds_to_formation_energy_eV": 0.56}, "unpaired_electrons": {"+1": 0, "0": 1, "-1": 0}, "capture_of_a_carrier": {"charge_before": 1, "captures": "electron", "zero_phonon_line_eV": 1.0, "relaxation_energy_eV": 0.86, "mean_phonon_energy_meV": null, "huang_rhys_factor": null, "classical_barrier_to_nonradiative_capture_eV": null, "emission_peak_if_radiative_eV": null, "emission_width_at_300_K_eV": null}}, "ground_state": {"method": "r²SCAN", "program": "our DFT code", "energy_above_hull_meV_per_atom": 0, "magnetic_order": "none"}, "notes_on_the_results": {"notes": ["Charges from +3 to −3 were calculated, in a supercell of 48 atoms whose images lie 10.4 Å apart. There, at one mean-value k-point, away from Γ, VASP relaxed 24 defect structures with PBEsol, and then, with r²SCAN, the best at each charge that the defect held. A relaxation stops, often at its first step in the second functional, once it is predicted to gain under 4 meV more in the first or 8 meV in the second, and that gain is counted. One that runs out of steps may have up to 50 meV left. The size correction (after Kumagai and Oba) uses a static permittivity of 12.6.", "Aligned by the mean electrostatic potential, HSE06's valence-band top lies 0.22 eV below r²SCAN's, and its conduction-band bottom 0.12 eV above r²SCAN's, whose gap is 1.43 eV with the supercell's settings. Unless it is said below, a deep level stays put while those edges move, so its depth changes by that edge's shift.", "At a charge of −1, it has 1 Si at 2.22 Å, 1 As at 2.41 Å and 2 Zn at 2.58 to 2.66 Å, and one As atom has moved 1.3 Å away from it. At a charge of 0, with one unpaired electron and 58% of the atoms' spin on two As, it has 1 Si at 2.27 Å, 1 As at 2.34 Å and 2 Zn at 2.65 Å, and one As atom has moved 1.3 Å away from it. At a charge of +1, it has 1 Zn at 2.30 Å and 2 As at 2.40 to 2.45 Å, and one Zn atom has moved 1.0 Å away from it.", "At a charge of +3 it or the atoms near it can rearrange, but the best such structure that was found misses being stable by 0.45 eV where it comes nearest: it has 2 Zn at 2.48 to 2.54 Å, 5 As at 2.55 to 2.92 Å and 2 Si at 2.78 Å.", "At a charge of +1 the defect can capture an electron from the conduction-band bottom, which frees 1.00 eV. The atoms then rearrange, by 43.1 amu^½ Å in mass-weighted distance, and give 0.86 eV to phonons, so the emission peaks at 0.14 eV. Of that relaxation, 0.02 eV is the correction for the cell's size, mostly for the ions' polarisation beyond it. The motion and its forces are only those within the cell. An atom moves by 1.5 Å or more, so that distance is too long if a like site lies nearer. By the forces that set off that motion, the phonons' mean energy is 9 meV, and so the Huang–Rhys factor is 93. That makes the band 0.21 eV wide at half its height in the cold, and 0.50 eV at 300 K. The two states' parabolas cross 0.01 eV up, which is the classical barrier to capture without light. Any error in HSE06's gap passes into these energies. One pair of parabolas doesn't describe so long a move, so the phonons' energy, the Huang–Rhys factor and the barrier can't be trusted. By these energies so much of what the capture frees goes to phonons that it would hardly give light, so its peak and width are only for information. In our tests in GaN, this method's emission peaks were 0.15 to 0.9 eV too low.", "At a charge of −2, where it isn't stable, the last carriers may be the band's own, which only so small a cell holds near the defect. The size correction reaches 1.8 eV, so the energy at a charge of +3 is less sure. Each charge's spin was chosen in PBEsol, at a k-point that splits degenerate levels, so a higher one may be the true one. Only its likeliest places were calculated, so a lower one may have been missed. Only the nearest neighbours are listed, so longer bonds may be left out."]}, "run_times": {"this_property": ["Our DFT code, r²SCAN single point (8 atoms, 75 k-points): 4 s on 4 vCPUs (AMD EPYC).", "Our DFT code, HSE06 single point with band energies (8 atoms, 5×5×5 k-mesh, bands at 3 k-points): 44 s on 16 vCPUs (AMD EPYC).", "Our DFT code, r²SCAN single point with band energies (8 atoms, 5×5×5 k-mesh, bands at 4 k-points): 4 s on 4 vCPUs (AMD EPYC).", "Our DFT code, r²SCAN DFPT Γ-point phonons, permittivity and Born charges with their ground state (8 atoms, 147 k-points, 9×9×9 k-mesh for the density and further k-points of its own for the field's response): 49 s on 16 vCPUs (AMD EPYC).", "pydefect, finite-size charge corrections, 29 runs: 1 to 3 s each on 4 vCPUs (AMD EPYC), summing to 56 s.", "Its runs, timed or not, include those on the perfect crystal, and any on an element, but not those behind its hull of competing phases."]}}